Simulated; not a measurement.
{"formula": "LiAgCo2F8", "space_group": "Cmmm", "property": "effective masses", "method": {"name": "r²SCAN+U without spin–orbit coupling or phonons, as the bare bands' conductivity masses, averaged over each edge's carriers at 300 K", "program": "The DFT code and BoltzTraP2 26.3.1", "known_error": "We have no test on magnets, whose masses depend strongly on the functional and the U."}, "notes": ["A carrier's mass is the harmonic mean over directions.", "The distance to the next band is the least at one k-point, among the states within 0.1 eV of the edge.", "The moments are held in their order, which a real crystal may have lost at 300 K. Another order, even of nearly the same energy, can halve or double a heavy mass.", "Values are capped at 50 mₑ. A heavier mass is only rough, and the interpolation's noise can make it far too light.", "These masses can depend strongly on the U, and with the same U two codes differed by a quarter in one of our tests. Real carriers in such a crystal may hop as small polarons, which are left out.", "The remaining notes are on the crystal's structure and ground state.", "In our tests on five chlorides and bromides, the gap in r²SCAN with a U was up to 1.5 eV too narrow. We have tested no fluoride, whose gap may be several eV too narrow.", "r²SCAN+U can choose the wrong magnetic order, or give one to a crystal that really has none."], "caution": "Some of these results are doubtful; see the notes after them.", "values": {"electron_mass_mₑ": 0.85, "electron_masses_by_direction_mₑ": {"along a": 0.28, "along c": "over 50", "along b": "over 50"}, "electron_density_of_states_mass_mₑ": 5.2, "effective_density_of_conduction_states_at_300_K_per_cm3": 3e+20, "distance_to_the_next_conduction_band_of_its_spin_eV": 0.08, "hole_mass_mₑ": 0.54, "hole_masses_by_direction_mₑ": {"along a": 0.19, "along c": 2.7, "along b": "over 50"}, "hole_density_of_states_mass_mₑ": 2.3, "effective_density_of_valence_states_at_300_K_per_cm3": 8.9e+19, "distance_to_the_next_valence_band_of_its_spin_eV": 0.19}, "structure": {"cell": {"a": 6.576, "b": 7.091, "c": 6.249}, "sites": [["Li", "2a", 0, 0, 0], ["Ag", "2d", 0, 0, 0.5], ["Co", "4l", 0, 0.5, 0.2422], ["F", "4i", 0, 0.3161, 0], ["F", "4j", 0, 0.3303, 0.5], ["F", "8o", 0.2184, 0, 0.225]], "relaxed_in": "r²SCAN+U (U = 2.3 eV on Co)", "starting_structure": "a calculated one from the Alexandria database"}, "ground_state": {"method": "r²SCAN+U", "program": "dft", "energy_above_hull_meV_per_atom": 33, "magnetic_order": "antiferromagnetic"}, "notes_on_the_results": {"notes": ["Electrons: 0.28 mₑ along a, 52 along c and over 820 along b, with a harmonic mean of 0.85. Their density-of-states mass, with all bands and valleys, is 5.17 mₑ. At the edge's own wavevector, the next band of its spin lies 0.22 eV higher. Among the states within 0.1 eV of the edge, that vertical distance falls to about 0.08 eV.", "Holes: 0.19 mₑ along a, 2.66 along c and over 900 along b, with a harmonic mean of 0.54. Their density-of-states mass, with all bands and valleys, is 2.32 mₑ. At the edge's own wavevector, the next band of its spin lies 0.29 eV lower. Among the states within 0.1 eV of the edge, that vertical distance falls to about 0.19 eV.", "The gap of these bands, 0.11 eV, is well under HSE06's, 0.90, but HSE06 can overstate the gaps of such compounds, so either may be the nearer.", "The real crystal may be a metal, without these band edges.", "The magnetic cell is twice as large as the crystal's primitive cell. That folds the bands, so the next band can be the same one, brought from another wavevector."]}, "run_times": {"this_property": ["r²SCAN+U single point with band energies, 7 runs (24 atoms, 128 k-points, spin-polarised): from 17 s (bands at 2 k-points) to 1.9 min (bands at 320 k-points) on 16 vCPUs (Intel Xeon), summing to 6.3 min.", "BoltzTraP2, band interpolation and Boltzmann transport (24 atoms, 10 bands, 747 irreducible k-points): 19 s on 4 vCPUs (AMD EPYC).", "Together these used 1.7 vCPU-hours."]}}